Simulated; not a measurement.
{"formula": "Mg3(PO4)2", "space_group": "P2_1/c", "property": "refractive index and optical absorption", "method": {"name": "r²SCAN by independent particles, moved to HSE06's gap, without excitons, local fields, phonons or spin–orbit coupling", "program": "dft", "known_error": "In our tests on 54 crystals with direct gaps over 1.2 eV, it missed the refractive index measured below the gap by 3% on average, while Abbe numbers were about a quarter too high, and absorption near the edge was often only half the measured."}, "notes": ["The onsets share the error of HSE06's gap. In our tests on 19 crystals other than halides to which it gave over 6 eV, HSE06 missed the measured gap, mostly an edge of absorption, by 0.65 eV on average, and was usually too narrow.", "The remaining notes are on the crystal's structure and ground state.", "The gap in r²SCAN is typically 20 to 30% too narrow, by our tests."], "structure": {"cell": {"a": 5.084, "b": 8.209, "c": 8.848, "beta": 120.92}, "sites": [["Mg", "2a", 0, 0, 0], ["Mg", "4e", 0.0118, 0.1435, 0.6076], ["P", "4e", 0.3363, 0.6952, 0.301], ["O", "4e", 0.1823, 0.6355, 0.7394], ["O", "4e", 0.1922, 0.5752, 0.145], ["O", "4e", 0.26, 0.6449, 0.4416], ["O", "4e", 0.3173, 0.1989, 0.1234]], "relaxed_in": "r²SCAN", "starting_structure": "a measured one from the Crystallography Open Database"}, "values": {"refractive_index_at_long_wavelengths": 1.54, "electronic_permittivity": 2.37, "refractive_index_at_589_nm": 1.55, "refractive_index_at_589_nm_by_polarisation": {"at 57° from c": 1.54, "along b": 1.55, "at 27° from a": 1.56}, "birefringence_at_long_wavelengths": 0.013, "birefringence_at_589_nm": 0.013, "abbe_number": 86, "onset_of_direct_absorption_at_1_per_μm_eV": 7.98, "onset_above_band_gap_eV": 0.86, "onset_of_direct_absorption_at_10_per_μm_eV": 8.8, "direct_absorption_at_589_nm_per_μm": 0, "efficiency_of_an_ideal_solar_cell_0.5_μm_thick_by_direct_absorption_percent": 0.0}, "measured": ["Measured: refractive index 1.544 (farringtonite, at 589 nm, middle principal value).", "Measured: refractive index 1.54 (farringtonite, at 589 nm, least principal value).", "Measured: refractive index 1.559 (farringtonite, at 589 nm, greatest principal value).", "Measured: refractive index 1.559 (farringtonite, at 589 nm, greatest principal value, natural mineral)."], "ground_state": {"method": "r²SCAN", "program": "dft", "energy_above_hull_meV_per_atom": 0, "magnetic_order": "none"}, "notes_on_the_results": {"notes": ["Every transition is moved up by 1.18 eV, which makes the least direct gap 7.16 eV, as in HSE06. The band gap in HSE06 is 7.13 eV, and without phonons nothing is absorbed between the two.", "The transition across r²SCAN's least direct gap, at Γ, is weak: its Kane energy 2|p|²/m is 0.02 eV, as a mean over polarisations. That is summed over the 2 transitions within about 0.03 eV of the lowest. The first transition at that point whose mean Kane energy is 1 eV or more lies 1.20 eV higher.", "Direct absorption that is under 1 per μm, but can still matter in a thick piece, begins at the least direct gap of 7.16 eV.", "Some polarisation reaches 1 per μm at 7.88 eV, and at 8.33 eV all of them do, a spread of 0.46 eV.", "Up to 14 eV, the mean ε₂, smoothed, has a peak of 3.1 at 11.9 eV."]}, "run_times": {"this_property": ["HSE06 single point with band energies (26 atoms, 20 k-points, bands at 2 k-points): 77 s on 16 vCPUs (Intel Xeon).", "r²SCAN single point with independent-particle optics, 2 runs (26 atoms, 60 k-points): 52 s (1 k-point for the optics, 51 empty bands) and 15 min (76 empty bands) on 4 vCPUs (Intel Xeon).", "Together these used 85 vCPU-minutes."]}}